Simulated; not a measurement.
{"formula": "KMgH2F", "space_group": "P4/mmm", "property": "refractive index and optical absorption", "method": {"name": "r²SCAN by independent particles, moved to HSE06's gap, without excitons, local fields, phonons or spin–orbit coupling", "program": "dft", "known_error": "In our tests on 54 crystals with direct gaps over 1.2 eV, it missed the refractive index measured below the gap by 3% on average, while Abbe numbers were about a quarter too high, and absorption near the edge was often only half the measured."}, "notes": ["The onsets rest on HSE06's gap, which is too narrow in such halides, and leave out excitons, which lower a real edge and so take back part of that error. In our tests on five, that gap lay from 1.5 eV under the measured edge of absorption to 0.3 above it.", "The remaining notes are on the crystal's structure and ground state.", "The gap in r²SCAN is typically 20 to 30% too narrow, by our tests."], "values": {"refractive_index_at_long_wavelengths": 1.63, "electronic_permittivity": 2.64, "refractive_index_at_589_nm": 1.65, "refractive_index_at_589_nm_by_polarisation": {"across c": 1.68, "along c": 1.59}, "birefringence_at_long_wavelengths": 0.075, "birefringence_at_589_nm": 0.086, "abbe_number": 35, "onset_of_direct_absorption_at_1_per_μm_eV": 5.68, "onset_above_band_gap_eV": 1.42, "onset_of_direct_absorption_at_10_per_μm_eV": 6.13, "direct_absorption_at_589_nm_per_μm": 0, "efficiency_of_an_ideal_solar_cell_0.5_μm_thick_by_direct_absorption_percent": 0.0}, "structure": {"cell": {"a": 3.961, "c": 4.038}, "sites": [["K", "1a", 0, 0, 0], ["Mg", "1d", 0.5, 0.5, 0.5], ["H", "2e", 0, 0.5, 0.5], ["F", "1c", 0.5, 0.5, 0]], "relaxed_in": "r²SCAN", "starting_structure": "a calculated one, made by putting other elements into a structure from the Materials Project or the Crystallography Open Database and relaxing it with the learned potential PET-OMat"}, "ground_state": {"method": "r²SCAN", "program": "dft", "energy_above_hull_meV_per_atom": 19, "magnetic_order": "none"}, "notes_on_the_results": {"notes": ["Every transition is moved up by 0.53 eV, which makes the least direct gap 4.88 eV, as in HSE06. The band gap in HSE06 is 4.26 eV, and without phonons nothing is absorbed between the two.", "The transition across r²SCAN's least direct gap, at Z, is forbidden or nearly so: its Kane energy 2|p|²/m is under 0.01 eV. The first transition at that point whose mean Kane energy is 1 eV or more lies 1.70 eV higher.", "Direct absorption that is under 1 per μm, but can still matter in a thick piece, begins at the least direct gap of 4.88 eV.", "Some polarisation reaches 1 per μm at 5.67 eV, and at 6.82 eV all of them do, a spread of 1.15 eV. By axis, it is first reached at 5.67 eV across c and 6.82 eV along c.", "Up to 12 eV, the mean ε₂, smoothed by 0.1 eV, has peaks of 4.1 at 7.6 eV and 3.7 at 9.5 eV."]}, "run_times": {"this_property": ["HSE06 single point with band energies (5 atoms, 5×5×5 k-mesh, bands at 2 k-points): 4 s on 16 vCPUs (AMD EPYC).", "r²SCAN single point with independent-particle optics (5 atoms, 250 k-points, 29 bands, k·p interpolation between the k-points): 19 s on 4 vCPUs (Intel Xeon).", "r²SCAN single point with independent-particle optics (5 atoms, 250 k-points, 1 k-point for the optics, 10 empty bands): 6 s on 4 vCPUs (Intel Xeon).", "Together these used 2.7 vCPU-minutes."]}}